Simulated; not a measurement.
{"formula": "Cs2TlVOF5", "space_group": "I4mm", "property": "effective masses", "method": {"name": "r²SCAN+U without spin–orbit coupling or phonons, as the bare bands' conductivity masses, averaged over each edge's carriers at 300 K", "program": "The DFT code and BoltzTraP2 26.3.1"}, "notes": ["A carrier's mass is the harmonic mean over directions.", "The distance to the next band is the least at one k-point, among the states within 0.1 eV of the edge.", "A density-of-states mass is that of one band with both spins which would hold as many carriers.", "The moments are held in their order, which a real crystal may have lost at 300 K. Another order, even of nearly the same energy, can halve or double a heavy mass.", "Values are capped at 50 mₑ. A heavier mass is only rough, and the interpolation's noise can make it far too light.", "These masses can depend strongly on the U, and with the same U two codes differed by a quarter in one of our tests. Real carriers in such a crystal may hop as small polarons, which are left out.", "Coordinates of k are in the reciprocal axes of the conventional cell.", "The remaining notes are on the crystal's structure and ground state.", "In our tests on five chlorides and bromides, the gap in r²SCAN with a U was up to 1.5 eV too narrow. We have tested no fluoride, whose gap may be several eV too narrow.", "r²SCAN+U can choose the wrong magnetic order, or give one to a crystal that really has none.", "A U can give moments to a compound with one d electron that really has none, as it does the metal SrVO₃, and VO₂, whose ions really pair."], "caution": "Some of these results are doubtful; see the notes after them.", "structure": {"cell": {"a": 6.519, "c": 9.096}, "sites": [["Cs", "4b", 0, 0.5, 0], ["Tl", "2a", 0, 0, 0.2506], ["V", "2a", 0, 0, 0.7631], ["O", "2a", 0, 0, 0.9438], ["F", "2a", 0, 0, 0.5397], ["F", "8c", 0.2096, 0.2096, 0.7392]], "relaxed_in": "r²SCAN+U (U = 1 eV on V)", "starting_structure": "a calculated one from the Open Quantum Materials Database"}, "values": {"electron_mass_mₑ": 14, "electron_masses_by_direction_mₑ": {"in the ab plane": 11, "along c": 40}, "electron_density_of_states_mass_mₑ": 13, "effective_density_of_conduction_states_at_300_K_per_cm3": 1.1e+21, "conduction_bottom_at": "near k = (0.5, 0.5, 0.4)", "distance_to_the_next_conduction_band_of_its_spin_eV": 0.0, "distance_to_the_conduction_bottom_of_the_other_spin_eV": 0.76, "hole_mass_mₑ": "over 50", "hole_masses_by_direction_mₑ": {"in the ab plane": 46, "along c": "over 50"}, "hole_density_of_states_mass_mₑ": 18, "effective_density_of_valence_states_at_300_K_per_cm3": 2e+21, "valence_top_at": "zone-boundary point k = (0.5, 0.5, 0)", "distance_to_the_next_valence_band_of_its_spin_eV": 1.28, "distance_to_the_valence_top_of_the_other_spin_eV": 1.32}, "ground_state": {"method": "r²SCAN+U", "program": "dft", "energy_above_hull_meV_per_atom": 0, "magnetic_order": "ferromagnetic", "kind_of_order_is_decided_in_this_method": false}, "notes_on_the_results": {"notes": ["The valence band comes within 0.02 eV of its top at a point near k = (0.5, 0.5, 0.4) too.", "Holes, whose edge lies at the zone-boundary point k = (0.5, 0.5, 0): 46.1 mₑ in the ab plane and 130 along c, with a harmonic mean of 59. Their band comes within 0.02 eV of that edge at a point near k = (0.5, 0.5, 0.4), where the gap counts as direct. Their density-of-states mass, that of one band with both spins which would hold as many carriers as all their valleys do, is 18.5 mₑ. At the edge's own wavevector, the next band of its spin lies 2.11 eV lower. Among the states within 0.1 eV of the edge, that vertical distance falls to about 1.28 eV. The other spin's edge lies about 1.32 eV lower.", "The gap of these bands, 2.36 eV, is well under HSE06's, 4.18, but HSE06 can overstate the gaps of such compounds, so either may be the nearer.", "The remaining notes are on the crystal's structure and ground state.", "The magnetic order is undecided, since the lowest states are too close to rank with confidence."], "on_the_method": {"known_error": "We have no test on magnets or on bands as narrow as its electrons' and holes', whose masses depend strongly on the functional and the U, and whose real carriers often hop as small polarons."}}, "run_times": {"this_property": ["r²SCAN+U single point with band energies, 4 runs (10 atoms, 6×6×6 k-mesh, spin-polarised): from 10 s (bands at 66 k-points) to 57 s (bands at 320 k-points) on 16 vCPUs, summing to 2.0 min.", "r²SCAN+U single point with band energies (10 atoms, 6×6×6 k-mesh, bands at 2 k-points, spin-polarised): 14 s on 4 vCPUs (AMD EPYC).", "BoltzTraP2, band interpolation and Boltzmann transport (10 atoms, 3 bands, 82 irreducible k-points): 3 s on 4 vCPUs (AMD EPYC).", "Together these used 34 vCPU-minutes."]}}